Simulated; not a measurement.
{"formula": "Ni2SbSe2", "space_group": "P6_3/mmc", "property": "Bader charges", "method": {"name": "r²SCAN+rVV10, with Bader's analysis of the density", "program": "our DFT code", "known_error": "In our tests on over 100 crystals, our DFT code's and VASP's mean charges of an element differed by 0.01 e in the median, and by about 0.3 e at most, in perchlorates, where our DFT code's match a calculation with all the electrons."}, "notes": ["A Bader charge is not an oxidation state: in a salt it's usually smaller, and in an alloy it also counts how the atoms share the space.", "Our own script averages the atoms' charges, and gives any maximum of the density on a bond between two like atoms of a non-metal or metalloid to those atoms.", "Electrons between the atoms, as in an electride, count as an atom's unless the density has a maximum there.", "The values leave out spin–orbit coupling."], "values": {"mean_charges_e": {"Ni": 0.12, "Sb": 0.48, "Se": -0.36}, "mean_basin_volumes_Å3": {"Ni": 11.8, "Sb": 19.0, "Se": 23.8}}, "structure": {"cell": {"a": 3.734, "c": 14.951}, "sites": [["Ni", "4e", 0, 0, 0.1591], ["Sb", "2c", "1/3", "2/3", 0.25], ["Se", "4f", "1/3", "2/3", 0.5884]], "relaxed_in": "r²SCAN+rVV10", "starting_structure": "a calculated one from the Alexandria database"}, "ground_state": {"method": "r²SCAN+rVV10", "program": "our DFT code", "energy_above_hull_meV_per_atom": 29, "magnetic_order": "none"}, "run_times": {"this_property": ["Our DFT code, r²SCAN+rVV10 single point with Bader charges (10 atoms, 676 k-points): 35 s on 4 vCPUs (AMD EPYC)."]}}